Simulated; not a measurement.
{"series": "Loss of OMe from Hf(OMe)ₙ(NMe2)₄₋ₙ as a radical, in the gas", "what_changes": "the number of OMe ligands, n", "about": "These values are gathered from the members' own records, and the series may have further members that aren't given here. A pair of members is compared in the methods that have both. The methods disagree on it if two put it in opposite orders, each by more than any stated margin, and it's otherwise too close to tell if one is within that margin. Signs are counted likewise. A percentage is null where the mean size is within the margin. Agreement between methods doesn't show that they're right.", "quantities": [{"quantity": "the reaction's enthalpy at 298 K, in kJ/mol", "methods_and_checks": ["Single points, in Gaussian bases, on PBE0-D3(BJ) structures, with shared vibrational and spin–orbit terms. CCSD(T) is in a triple-zeta basis, with MP2's correction to quadruple zeta. A member may never have been made. The check that follows covers only the members that are marked as within it. On 30 measured transition metals' bond enthalpies (nearly all to F, Cl or methyl, and none of them to Zr or Hf), ωB97M-V is off by a mean of 18 kJ/mol (4.8%), and passes the marks that were set beforehand."], "members": [{"member": "Hf(NMe2)3(OMe)", "ωB97M-V": 503.1, "PBE0-D3(BJ)": 478.7, "r²SCAN-D4": 476.3, "ωB97M(2)": 506.1, "CCSD(T)": 512.8}, {"member": "Hf(NMe2)(OMe)3", "ωB97M-V": 483.3, "PBE0-D3(BJ)": 461.9, "r²SCAN-D4": 458.3, "ωB97M(2)": 485.4, "CCSD(T)": 495.3}, {"member": "Hf(OMe)4", "ωB97M-V": 482.4, "PBE0-D3(BJ)": 461.8, "r²SCAN-D4": 458.7, "ωB97M(2)": 484.6, "CCSD(T)": 495.5}], "agreement": {"margin": 4.0, "all methods": {"on_each_member's_sign": {"agree": 3, "disagree": 0}, "on_each_pair's_order": {"agree": 2, "disagree": 0, "too_close_to_tell": 1}}, "PBE0-D3(BJ) against ωB97M-V": {"on_each_member's_sign": {"agree": 3, "disagree": 0}, "on_each_pair's_order": {"agree": 2, "disagree": 0, "too_close_to_tell": 1}, "mean_difference": -22.1, "mean_absolute_difference_as_percent_of_the_mean_size": 4.5, "mean_absolute_difference_in_changes_between_members_as_percent_of_their_mean_size": 18.4}, "r²SCAN-D4 against ωB97M-V": {"on_each_member's_sign": {"agree": 3, "disagree": 0}, "on_each_pair's_order": {"agree": 2, "disagree": 0, "too_close_to_tell": 1}, "mean_difference": -25.2, "mean_absolute_difference_as_percent_of_the_mean_size": 5.1, "mean_absolute_difference_in_changes_between_members_as_percent_of_their_mean_size": 15.0}, "ωB97M(2) against ωB97M-V": {"on_each_member's_sign": {"agree": 3, "disagree": 0}, "on_each_pair's_order": {"agree": 2, "disagree": 0, "too_close_to_tell": 1}, "mean_difference": 2.43, "mean_absolute_difference_as_percent_of_the_mean_size": 0.5, "mean_absolute_difference_in_changes_between_members_as_percent_of_their_mean_size": 4.3}, "CCSD(T) against ωB97M-V": {"on_each_member's_sign": {"agree": 3, "disagree": 0}, "on_each_pair's_order": {"agree": 2, "disagree": 0, "too_close_to_tell": 1}, "mean_difference": 11.6, "mean_absolute_difference_as_percent_of_the_mean_size": 2.4, "mean_absolute_difference_in_changes_between_members_as_percent_of_their_mean_size": 16.4}}}, {"quantity": "the length of the bond that breaks, in Å", "methods_and_checks": ["Relaxed in PBE0-D3(BJ), in the DFT code. On 33 measured gas-phase bond lengths, PBE0-D3(BJ) is off by a mean of 0.009 Å (0.5%), and passes the marks that were set beforehand."], "members": [{"member": "Hf(NMe2)3(OMe)", "PBE0-D3(BJ)": 1.928}, {"member": "Hf(NMe2)(OMe)3", "PBE0-D3(BJ)": 1.921}, {"member": "Hf(OMe)4", "PBE0-D3(BJ)": 1.916}]}]}